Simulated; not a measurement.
{"material": "amorphous Al₀.₅Y₀.₅O₁.₂₉N₀.₁₄ on GaN", "family": "amorphous insulators on GaN and silicon carbide", "design": {"channel": "GaN", "host": "Al", "guest": "Y", "share": 0.5, "nitrogen": 0.1}, "what": "one periodic stack of amorphous Al₀.₅Y₀.₅O₁.₂₉N₀.₁₄ and GaN(0001), with two interfaces", "formula": "Al24Ga120Y24H18N128O69", "method": "Quenched from the melt with the learned potential PET-MAD, and partly relaxed in r²SCAN with the channel's inner planes held. The barriers use this stack's line-up, HSE06 edges for the channel, and dielectric-dependent PBE0 edges for the vibrating glass. The channel is two mirrored halves, whose backs are capped with hydrogen and face each other across a gap.", "check_against_measurements": {"summary": "Barriers for holes were compared with 18 photoemission values from three groups, mostly of simple oxides on GaN. A change of insulator within one group's values was 0.63 eV off, against 1.03 eV for predicting no change, but among the metal oxides alone it was hardly better than predicting no change. Barriers for electrons failed the same check (1.6 eV off, no better than no change), and oxynitrides, the interface's own dipole and the other properties are unchecked.", "properties": {"barrier for holes": {"bar": "missed, with an error in a change of 0.63 eV, where 0.5 was allowed and predicting no change gives 1.03", "least_change_taken_as_resolved": "0.65 eV"}}, "failed": {"barrier for electrons": "an error in a change of 1.63 eV, against a bar of 0.50 and 1.60 for predicting no change"}}, "known_limit": "Against 12 measured cases on GaN and SiC, ten of this method's conduction edges were within about 0.8 eV, as often high as low. MgO's was about 3 eV too low, and that of an oxide of Al and Ti 1.5 eV too high. So a change in the barrier for electrons between insulators was no better than predicting none.", "caveats": ["By our own rule, a cell is partly crystallised if its cations' strongest Bragg peak is over half a perfect crystal's. Glassy ones have 0.15 to 0.4 of it, and some lie between.", "The hybrid's gaps of these glasses can miss those of real films by about 2 eV either way. Silica's is 9.9 eV against a measured 8.9 (Afanas'ev and Stesmans, 2000), and MgO's barriers on GaN are 2.3 eV for holes and 0.1 for electrons, against a measured 1.2 and 2.8 (Supardan and colleagues, 2019)."], "against_photoemission": "This very pair wasn't compared. In the check's Al₂O₃ on GaN, the insulator's conduction edge over the channel's valence edge is 0.13 eV above the median of 3 series of measurements (whose values span 0.8 eV), and the barrier for holes is within 0.1 eV of the median of 2 series of measurements (whose values span 0.8 eV). In the check's Al₀.₆₄Ti₀.₃₆O₁.₆₈ on GaN, the insulator's conduction edge over the channel's valence edge is 1.55 eV above one group's measured value, and the barrier for holes is 0.66 eV above one group's measured value. Nitrogen moves the valence edge, and this design may miss by another amount.", "quench_ps": 13.8, "partly_crystallised": false, "strongest_bragg_peak_of_the_cations": 0.166, "barriers_ev": {"electrons": 1.93, "holes": 0.402}, "r2scan_gap_at_one_k_point_ev": 1.605, "largest_force_left_ev_angstrom": 0.071, "structure_from_learned_potential": {"lattice_angstrom": [[9.567, 5.524, 0.0], [-9.567, 5.524, 0.0], [0.0, 0.0, 47.037]], "sites_fractional": [["Ga", 0.9966, 0.4958, 0.5991], ["Ga", 0.159, 0.8316, 0.5969], ["Ga", 0.9963, 0.9982, 0.5964], ["Ga", 0.1647, 0.3323, 0.5978], ["Ga", 0.3323, 0.6672, 0.5965], ["Ga", 0.3322, 0.1646, 0.5952], ["Ga", 0.4908, 0.4954, 0.5946], ["Ga", 0.6647, 0.8316, 0.5949], ["Ga", 0.5001, 0.9998, 0.5978], ["Ga", 0.6621, 0.333, 0.5982], ["Ga", 0.8294, 0.6648, 0.5908], ["Ga", 0.8349, 0.1673, 0.5974], ["N", 0.163, 0.6653, 0.5844], ["N", 0.3306, 0.9959, 0.5835], ["N", 0.1651, 0.1663, 0.5834], ["N", 0.3257, 0.4987, 0.5824], ["N", 0.4972, 0.8337, 0.5831], ["N", 0.4972, 0.3312, 0.5822], ["N", 0.6579, 0.6628, 0.5813], ["N", 0.832, 0.0001, 0.5822], ["N", 0.6671, 0.1678, 0.5843], ["N", 0.831, 0.4941, 0.5832], ["N", 0.9987, 0.8355, 0.5811], ["N", 0.0002, 0.3331, 0.5836], ["Ga", 0.1657, 0.6661, 0.5421], ["Ga", 0.333, 0.999, 0.5416], ["Ga", 0.1663, 0.167, 0.5415], ["Ga", 0.3316, 0.4996, 0.5411], ["Ga", 0.4994, 0.8336, 0.5414], ["Ga", 0.5002, 0.3331, 0.541], ["Ga", 0.6647, 0.6664, 0.5402], ["Ga", 0.8337, 0.0006, 0.5411], ["Ga", 0.6671, 0.1669, 0.5421], ["Ga", 0.8333, 0.4974, 0.5414], ["Ga", 0.0013, 0.835, 0.5403], ["Ga", 0.0003, 0.3335, 0.5419], ["N", 0.0, 0.5, 0.5277], ["N", 0.1667, 0.8333, 0.5277], ["N", 0.0, 0.0, 0.5277], ["N", 0.1667, 0.3333, 0.5277], ["N", 0.3333, 0.6667, 0.5277], ["N", 0.3333, 0.1667, 0.5277], ["N", 0.5, 0.5, 0.5277], ["N", 0.6667, 0.8333, 0.5277], ["N", 0.5, 0.0, 0.5277], ["N", 0.6667, 0.3333, 0.5277], ["N", 0.8333, 0.6667, 0.5277], ["N", 0.8333, 0.1667, 0.5277], ["Ga", 0.0, 0.5, 0.4861], ["Ga", 0.1667, 0.8333, 0.4861], ["Ga", 0.0, 0.0, 0.4861], ["Ga", 0.1667, 0.3333, 0.4861], ["Ga", 0.3333, 0.6667, 0.4861], ["Ga", 0.3333, 0.1667, 0.4861], ["Ga", 0.5, 0.5, 0.4861], ["Ga", 0.6667, 0.8333, 0.4861], ["Ga", 0.5, 0.0, 0.4861], ["Ga", 0.6667, 0.3333, 0.4861], ["Ga", 0.8333, 0.6667, 0.4861], ["Ga", 0.8333, 0.1667, 0.4861], ["N", 0.1667, 0.6667, 0.4725], ["N", 0.3333, 1.0, 0.4725], ["N", 0.1667, 0.1667, 0.4725], ["N", 0.3333, 0.5, 0.4725], ["N", 0.5, 0.8333, 0.4725], ["N", 0.5, 0.3333, 0.4725], ["N", 0.6667, 0.6667, 0.4725], ["N", 0.8333, 1.0, 0.4725], ["N", 0.6667, 0.1667, 0.4725], ["N", 0.8333, 0.5, 0.4725], ["N", 0.0, 0.8333, 0.4725], ["N", 1.0, 0.3333, 0.4725], ["Ga", 0.1667, 0.6667, 0.4309], ["Ga", 0.3333, 1.0, 0.4309], ["Ga", 0.1667, 0.1667, 0.4309], ["Ga", 0.3333, 0.5, 0.4309], ["Ga", 0.5, 0.8333, 0.4309], ["Ga", 0.5, 0.3333, 0.4309], ["Ga", 0.6667, 0.6667, 0.4309], ["Ga", 0.8333, 1.0, 0.4309], ["Ga", 0.6667, 0.1667, 0.4309], ["Ga", 0.8333, 0.5, 0.4309], ["Ga", 0.0, 0.8333, 0.4309], ["Ga", 1.0, 0.3333, 0.4309], ["N", 0.0, 0.5, 0.4172], ["N", 0.1667, 0.8333, 0.4172], ["N", 0.0, 0.0, 0.4172], ["N", 0.1667, 0.3333, 0.4172], ["N", 0.3333, 0.6667, 0.4172], ["N", 0.3333, 0.1667, 0.4172], ["N", 0.5, 0.5, 0.4172], ["N", 0.6667, 0.8333, 0.4172], ["N", 0.5, 0.0, 0.4172], ["N", 0.6667, 0.3333, 0.4172], ["N", 0.8333, 0.6667, 0.4172], ["N", 0.8333, 0.1667, 0.4172], ["Ga", 0.0, 0.5, 0.3756], ["Ga", 0.1667, 0.8333, 0.3756], ["Ga", 0.0, 0.0, 0.3756], ["Ga", 0.1667, 0.3333, 0.3756], ["Ga", 0.3333, 0.6667, 0.3756], ["Ga", 0.3333, 0.1667, 0.3756], ["Ga", 0.5, 0.5, 0.3756], ["Ga", 0.6667, 0.8333, 0.3756], ["Ga", 0.5, 0.0, 0.3756], ["Ga", 0.6667, 0.3333, 0.3756], ["Ga", 0.8333, 0.6667, 0.3756], ["Ga", 0.8333, 0.1667, 0.3756], ["N", 0.1667, 0.6667, 0.362], ["N", 0.3333, 1.0, 0.362], ["N", 0.1667, 0.1667, 0.362], ["N", 0.3333, 0.5, 0.362], ["N", 0.5, 0.8333, 0.362], ["N", 0.5, 0.3333, 0.362], ["N", 0.6667, 0.6667, 0.362], ["N", 0.8333, 1.0, 0.362], ["N", 0.6667, 0.1667, 0.362], ["N", 0.8333, 0.5, 0.362], ["N", 0.0, 0.8333, 0.362], ["N", 1.0, 0.3333, 0.362], ["H", 0.3333, 1.0, 0.3403], ["H", 0.1667, 0.1667, 0.3403], ["H", 0.3333, 0.5, 0.3403], ["H", 0.5, 0.8333, 0.3403], ["H", 0.6667, 0.6667, 0.3403], ["H", 0.6667, 0.1667, 0.3403], ["H", 0.8333, 0.5, 0.3403], ["H", 0.0, 0.8333, 0.3403], ["H", 1.0, 0.3333, 0.3403], ["Ga", 0.0049, 0.5021, 0.0001], ["Ga", 0.1712, 0.8372, 0.9991], ["Ga", 0.0033, 0.004, 0.9992], ["Ga", 0.167, 0.3345, 0.9967], ["Ga", 0.3358, 0.6643, 0.0001], ["Ga", 0.3371, 0.1663, 0.9983], ["Ga", 0.508, 0.5049, 0.0003], ["Ga", 0.6708, 0.8312, 0.003], ["Ga", 0.5014, 0.9965, 0.0023], ["Ga", 0.6712, 0.3311, 0.9986], ["Ga", 0.8394, 0.6687, 0.0025], ["Ga", 0.8314, 0.1629, 0.0017], ["N", 0.1699, 0.6682, 0.0138], ["N", 0.3369, 0.0018, 0.0137], ["N", 0.1726, 0.1708, 0.0124], ["N", 0.3356, 0.4974, 0.0128], ["N", 0.5025, 0.8297, 0.0149], ["N", 0.5044, 0.3341, 0.012], ["N", 0.6729, 0.6672, 0.0153], ["N", 0.8367, 0.9999, 0.0146], ["N", 0.6668, 0.1653, 0.0142], ["N", 0.8356, 0.498, 0.0132], ["N", 0.0055, 0.8384, 0.0137], ["N", 0.9993, 0.3325, 0.013], ["Ga", 0.1672, 0.6673, 0.0551], ["Ga", 0.3331, 0.0003, 0.0552], ["Ga", 0.1679, 0.1679, 0.0542], ["Ga", 0.333, 0.4991, 0.0546], ["Ga", 0.4998, 0.8323, 0.056], ["Ga", 0.5003, 0.333, 0.0544], ["Ga", 0.6672, 0.6664, 0.0562], ["Ga", 0.8346, 0.0002, 0.0558], ["Ga", 0.6669, 0.1669, 0.0556], ["Ga", 0.8335, 0.499, 0.0552], ["Ga", 0.0015, 0.835, 0.0552], ["Ga", 0.0008, 0.3336, 0.0548], ["N", 0.0, 0.5, 0.0688], ["N", 0.1667, 0.8333, 0.0688], ["N", 0.0, 0.0, 0.0688], ["N", 0.1667, 0.3333, 0.0688], ["N", 0.3333, 0.6667, 0.0688], ["N", 0.3333, 0.1667, 0.0688], ["N", 0.5, 0.5, 0.0688], ["N", 0.6667, 0.8333, 0.0688], ["N", 0.5, 0.0, 0.0688], ["N", 0.6667, 0.3333, 0.0688], ["N", 0.8333, 0.6667, 0.0688], ["N", 0.8333, 0.1667, 0.0688], ["Ga", 0.0, 0.5, 0.1104], ["Ga", 0.1667, 0.8333, 0.1104], ["Ga", 0.0, 0.0, 0.1104], ["Ga", 0.1667, 0.3333, 0.1104], ["Ga", 0.3333, 0.6667, 0.1104], ["Ga", 0.3333, 0.1667, 0.1104], ["Ga", 0.5, 0.5, 0.1104], ["Ga", 0.6667, 0.8333, 0.1104], ["Ga", 0.5, 0.0, 0.1104], ["Ga", 0.6667, 0.3333, 0.1104], ["Ga", 0.8333, 0.6667, 0.1104], ["Ga", 0.8333, 0.1667, 0.1104], ["N", 0.1667, 0.6667, 0.124], ["N", 0.3333, 1.0, 0.124], ["N", 0.1667, 0.1667, 0.124], ["N", 0.3333, 0.5, 0.124], ["N", 0.5, 0.8333, 0.124], ["N", 0.5, 0.3333, 0.124], ["N", 0.6667, 0.6667, 0.124], ["N", 0.8333, 1.0, 0.124], ["N", 0.6667, 0.1667, 0.124], ["N", 0.8333, 0.5, 0.124], ["N", 0.0, 0.8333, 0.124], ["N", 1.0, 0.3333, 0.124], ["Ga", 0.1667, 0.6667, 0.1656], ["Ga", 0.3333, 1.0, 0.1656], ["Ga", 0.1667, 0.1667, 0.1656], ["Ga", 0.3333, 0.5, 0.1656], ["Ga", 0.5, 0.8333, 0.1656], ["Ga", 0.5, 0.3333, 0.1656], ["Ga", 0.6667, 0.6667, 0.1656], ["Ga", 0.8333, 1.0, 0.1656], ["Ga", 0.6667, 0.1667, 0.1656], ["Ga", 0.8333, 0.5, 0.1656], ["Ga", 0.0, 0.8333, 0.1656], ["Ga", 1.0, 0.3333, 0.1656], ["N", 0.0, 0.5, 0.1793], ["N", 0.1667, 0.8333, 0.1793], ["N", 0.0, 0.0, 0.1793], ["N", 0.1667, 0.3333, 0.1793], ["N", 0.3333, 0.6667, 0.1793], ["N", 0.3333, 0.1667, 0.1793], ["N", 0.5, 0.5, 0.1793], ["N", 0.6667, 0.8333, 0.1793], ["N", 0.5, 0.0, 0.1793], ["N", 0.6667, 0.3333, 0.1793], ["N", 0.8333, 0.6667, 0.1793], ["N", 0.8333, 0.1667, 0.1793], ["Ga", 0.0, 0.5, 0.2209], ["Ga", 0.1667, 0.8333, 0.2209], ["Ga", 0.0, 0.0, 0.2209], ["Ga", 0.1667, 0.3333, 0.2209], ["Ga", 0.3333, 0.6667, 0.2209], ["Ga", 0.3333, 0.1667, 0.2209], ["Ga", 0.5, 0.5, 0.2209], ["Ga", 0.6667, 0.8333, 0.2209], ["Ga", 0.5, 0.0, 0.2209], ["Ga", 0.6667, 0.3333, 0.2209], ["Ga", 0.8333, 0.6667, 0.2209], ["Ga", 0.8333, 0.1667, 0.2209], ["N", 0.1667, 0.6667, 0.2345], ["N", 0.3333, 1.0, 0.2345], ["N", 0.1667, 0.1667, 0.2345], ["N", 0.3333, 0.5, 0.2345], ["N", 0.5, 0.8333, 0.2345], ["N", 0.5, 0.3333, 0.2345], ["N", 0.6667, 0.6667, 0.2345], ["N", 0.8333, 1.0, 0.2345], ["N", 0.6667, 0.1667, 0.2345], ["N", 0.8333, 0.5, 0.2345], ["N", 0.0, 0.8333, 0.2345], ["N", 1.0, 0.3333, 0.2345], ["H", 0.3333, 1.0, 0.2562], ["H", 0.1667, 0.1667, 0.2562], ["H", 0.3333, 0.5, 0.2562], ["H", 0.5, 0.8333, 0.2562], ["H", 0.6667, 0.6667, 0.2562], ["H", 0.6667, 0.1667, 0.2562], ["H", 0.8333, 0.5, 0.2562], ["H", 0.0, 0.8333, 0.2562], ["H", 1.0, 0.3333, 0.2562], ["O", 0.1772, 0.7209, 0.7658], ["Y", 0.0694, 0.8357, 0.7594], ["O", 0.5473, 0.4314, 0.7464], ["N", 0.1928, 0.5086, 0.9046], ["O", 0.8048, 0.5589, 0.8686], ["Al", 0.004, 0.6807, 0.9482], ["O", 0.9636, 0.8724, 0.8776], ["Al", 0.6509, 0.9589, 0.9492], ["N", 0.8714, 0.7457, 0.6814], ["O", 0.3673, 0.8424, 0.9123], ["Al", 0.718, 0.0958, 0.7174], ["O", 0.6762, 0.0226, 0.9145], ["O", 0.3358, 0.6698, 0.9606], ["N", 0.9975, 0.9964, 0.6381], ["Al", 0.4849, 0.1611, 0.6496], ["Al", 0.2001, 0.1029, 0.7183], ["Y", 0.2353, 0.7438, 0.813], ["N", 0.174, 0.8348, 0.9585], ["O", 0.2643, 0.2546, 0.7402], ["Al", 0.0147, 0.3706, 0.8097], ["O", 0.516, 0.2118, 0.8555], ["N", 0.1825, 0.0938, 0.8382], ["Y", 0.6604, 0.5514, 0.6575], ["Y", 0.804, 0.9367, 0.8874], ["O", 0.9142, 0.097, 0.8536], ["O", 0.1856, 0.3237, 0.6388], ["Al", 0.0672, 0.4412, 0.9356], ["Y", 0.7559, 0.0046, 0.8144], ["Al", 0.7014, 0.6869, 0.9465], ["O", 0.6768, 0.8582, 0.6337], ["Y", 0.1602, 0.6707, 0.6622], ["O", 0.009, 0.0345, 0.9604], ["Y", 0.4484, 0.5155, 0.7194], ["O", 0.009, 0.3145, 0.7199], ["Al", 0.876, 0.6154, 0.7041], ["O", 0.3422, 0.6646, 0.6368], ["O", 0.9246, 0.7475, 0.794], ["O", 0.6212, 0.3271, 0.6373], ["Y", 0.1963, 0.7022, 0.8851], ["O", 0.4654, 0.4875, 0.6332], ["O", 0.8236, 0.6771, 0.6288], ["O", 0.2199, 0.5046, 0.6829], ["O", 0.1835, 0.1568, 0.6854], ["O", 0.3646, 0.3945, 0.7909], ["O", 0.3254, 0.151, 0.6356], ["O", 0.6547, 0.8789, 0.8537], ["Y", 0.7107, 0.6197, 0.7729], ["Y", 0.3885, 0.2637, 0.8272], ["Al", 0.1294, 0.942, 0.8601], ["O", 0.7131, 0.452, 0.799], ["Y", 0.5252, 0.8482, 0.6673], ["O", 0.4898, 0.159, 0.6879], ["Y", 0.0108, 0.1779, 0.7535], ["O", 0.5026, 0.0177, 0.6373], ["Al", 0.3993, 0.9862, 0.7064], ["O", 0.5869, 0.2079, 0.9118], ["O", 0.5753, 0.9923, 0.7907], ["O", 0.8762, 0.686, 0.738], ["O", 0.1108, 0.7817, 0.8462], ["O", 0.2718, 0.9959, 0.7266], ["O", 0.3641, 0.7855, 0.8528], ["O", 0.6636, 0.3008, 0.9594], ["Al", 0.2915, 0.4958, 0.782], ["Al", 0.8695, 0.7017, 0.8922], ["O", 0.8378, 0.2461, 0.8047], ["O", 0.1137, 0.8093, 0.6359], ["Y", 0.1277, 0.5303, 0.7326], ["O", 0.0437, 0.1264, 0.9098], ["O", 0.6429, 0.7661, 0.7969], ["O", 0.2525, 0.982, 0.8894], ["O", 0.8003, 0.123, 0.962], ["Al", 0.9908, 0.1753, 0.9424], ["O", 0.0052, 0.4811, 0.6382], ["Y", 0.6476, 0.227, 0.7833], ["O", 0.8494, 0.6787, 0.9623], ["Y", 0.0554, 0.2935, 0.8809], ["O", 0.4794, 0.4738, 0.8523], ["N", 0.9184, 0.2894, 0.9187], ["O", 0.6809, 0.8286, 0.9624], ["Y", 0.4988, 0.6783, 0.8384], ["N", 0.144, 0.3447, 0.957], ["O", 0.0326, 0.9991, 0.735], ["Al", 0.6602, 0.2851, 0.7032], ["O", 0.5377, 0.9528, 0.7167], ["O", 0.5017, 0.618, 0.6781], ["O", 0.4299, 0.1897, 0.7858], ["O", 0.7121, 0.4595, 0.6958], ["O", 0.1079, 0.4009, 0.7764], ["Y", 0.4749, 0.0214, 0.8814], ["O", 0.6713, 0.22, 0.7371], ["Al", 0.8321, 0.9978, 0.6484], ["Y", 0.8233, 0.8625, 0.7149], ["Y", 0.164, 0.0182, 0.9294], ["O", 0.0074, 0.528, 0.9599], ["O", 0.3568, 0.6447, 0.8028], ["O", 0.051, 0.5357, 0.8218], ["Y", 0.5894, 0.4094, 0.8804], ["O", 0.6276, 0.7128, 0.7364], ["O", 0.7883, 0.0272, 0.7422], ["O", 0.3315, 0.8456, 0.6828], ["Al", 0.1734, 0.1545, 0.6493], ["O", 0.3424, 0.5818, 0.7479], ["O", 0.0027, 0.6894, 0.9114], ["Y", 0.5351, 0.8193, 0.7622], ["O", 0.5438, 0.547, 0.962], ["N", 0.7226, 0.7085, 0.9089], ["O", 0.866, 0.1625, 0.6362], ["Al", 0.7376, 0.2127, 0.9297], ["O", 0.1129, 0.3255, 0.8331], ["O", 0.7615, 0.9737, 0.6836], ["O", 0.7647, 0.2214, 0.6886], ["O", 0.0163, 0.5834, 0.7003], ["O", 0.9694, 0.0838, 0.796], ["O", 0.454, 0.3619, 0.9184], ["Al", 0.3335, 0.8222, 0.9482], ["Y", 0.9822, 0.3257, 0.6712], ["Al", 0.3404, 0.5143, 0.6541], ["O", 0.3508, 0.156, 0.9582], ["Al", 0.9627, 0.8155, 0.6481], ["O", 0.5005, 0.9588, 0.963], ["Y", 0.8909, 0.5932, 0.826], ["Al", 0.4025, 0.3022, 0.7646], ["Y", 0.3542, 0.491, 0.9335], ["Al", 0.0556, 0.1404, 0.8287], ["Al", 0.5088, 0.2644, 0.9391]]}, "structure_after_r2scan": {"lattice_angstrom": [[9.567, 5.524, 0.0], [-9.567, 5.524, 0.0], [0.0, 0.0, 47.037]], "sites_fractional": [["Ga", 0.9975, 0.4967, 0.5991], ["Ga", 0.1594, 0.8321, 0.597], ["Ga", 0.9971, 0.9992, 0.5966], ["Ga", 0.1654, 0.3331, 0.5979], ["Ga", 0.3328, 0.6681, 0.5965], ["Ga", 0.3326, 0.1652, 0.5953], ["Ga", 0.491, 0.496, 0.5948], ["Ga", 0.6652, 0.8326, 0.5951], ["Ga", 0.5007, 0.0009, 0.5979], ["Ga", 0.6626, 0.334, 0.5982], ["Ga", 0.8299, 0.6659, 0.5911], ["Ga", 0.8357, 0.1683, 0.5976], ["N", 0.1636, 0.6663, 0.5842], ["N", 0.331, 0.9966, 0.5835], ["N", 0.1657, 0.1671, 0.5834], ["N", 0.3261, 0.4995, 0.5824], ["N", 0.498, 0.8348, 0.5831], ["N", 0.4974, 0.3319, 0.5821], ["N", 0.6583, 0.6636, 0.5813], ["N", 0.8326, 0.001, 0.5823], ["N", 0.6679, 0.1689, 0.5843], ["N", 0.8315, 0.4954, 0.5833], ["N", 0.9992, 0.8362, 0.5811], ["N", 0.001, 0.3338, 0.5836], ["Ga", 0.1658, 0.6663, 0.5422], ["Ga", 0.3331, 0.999, 0.5418], ["Ga", 0.1664, 0.1671, 0.5416], ["Ga", 0.3316, 0.4997, 0.5412], ["Ga", 0.4995, 0.8338, 0.5415], ["Ga", 0.5003, 0.3332, 0.5411], ["Ga", 0.6647, 0.6665, 0.5404], ["Ga", 0.8337, 0.0007, 0.5413], ["Ga", 0.6672, 0.1671, 0.5423], ["Ga", 0.8333, 0.4976, 0.5416], ["Ga", 0.0012, 0.8351, 0.5405], ["Ga", 0.0004, 0.3335, 0.5421], ["N", 0.0, 0.5, 0.5277], ["N", 0.1667, 0.8333, 0.5277], ["N", 0.0, 0.0, 0.5277], ["N", 0.1667, 0.3333, 0.5277], ["N", 0.3333, 0.6667, 0.5277], ["N", 0.3333, 0.1667, 0.5277], ["N", 0.5, 0.5, 0.5277], ["N", 0.6667, 0.8333, 0.5277], ["N", 0.5, 0.0, 0.5277], ["N", 0.6667, 0.3333, 0.5277], ["N", 0.8333, 0.6667, 0.5277], ["N", 0.8333, 0.1667, 0.5277], ["Ga", 0.0, 0.5, 0.4861], ["Ga", 0.1667, 0.8333, 0.4861], ["Ga", 0.0, 0.0, 0.4861], ["Ga", 0.1667, 0.3333, 0.4861], ["Ga", 0.3333, 0.6667, 0.4861], ["Ga", 0.3333, 0.1667, 0.4861], ["Ga", 0.5, 0.5, 0.4861], ["Ga", 0.6667, 0.8333, 0.4861], ["Ga", 0.5, 0.0, 0.4861], ["Ga", 0.6667, 0.3333, 0.4861], ["Ga", 0.8333, 0.6667, 0.4861], ["Ga", 0.8333, 0.1667, 0.4861], ["N", 0.1667, 0.6667, 0.4725], ["N", 0.3333, 1.0, 0.4725], ["N", 0.1667, 0.1667, 0.4725], ["N", 0.3333, 0.5, 0.4725], ["N", 0.5, 0.8333, 0.4725], ["N", 0.5, 0.3333, 0.4725], ["N", 0.6667, 0.6667, 0.4725], ["N", 0.8333, 1.0, 0.4725], ["N", 0.6667, 0.1667, 0.4725], ["N", 0.8333, 0.5, 0.4725], ["N", 0.0, 0.8333, 0.4725], ["N", 1.0, 0.3333, 0.4725], ["Ga", 0.1667, 0.6667, 0.4309], ["Ga", 0.3333, 1.0, 0.4309], ["Ga", 0.1667, 0.1667, 0.4309], ["Ga", 0.3333, 0.5, 0.4309], ["Ga", 0.5, 0.8333, 0.4309], ["Ga", 0.5, 0.3333, 0.4309], ["Ga", 0.6667, 0.6667, 0.4309], ["Ga", 0.8333, 1.0, 0.4309], ["Ga", 0.6667, 0.1667, 0.4309], ["Ga", 0.8333, 0.5, 0.4309], ["Ga", 0.0, 0.8333, 0.4309], ["Ga", 1.0, 0.3333, 0.4309], ["N", 0.0, 0.5, 0.4172], ["N", 0.1667, 0.8333, 0.4172], ["N", 0.0, 0.0, 0.4172], ["N", 0.1667, 0.3333, 0.4172], ["N", 0.3333, 0.6667, 0.4172], ["N", 0.3333, 0.1667, 0.4172], ["N", 0.5, 0.5, 0.4172], ["N", 0.6667, 0.8333, 0.4172], ["N", 0.5, 0.0, 0.4172], ["N", 0.6667, 0.3333, 0.4172], ["N", 0.8333, 0.6667, 0.4172], ["N", 0.8333, 0.1667, 0.4172], ["Ga", 0.0, 0.5, 0.3756], ["Ga", 0.1667, 0.8333, 0.3756], ["Ga", 0.0, 0.0, 0.3756], ["Ga", 0.1667, 0.3333, 0.3756], ["Ga", 0.3333, 0.6667, 0.3756], ["Ga", 0.3333, 0.1667, 0.3756], ["Ga", 0.5, 0.5, 0.3756], ["Ga", 0.6667, 0.8333, 0.3756], ["Ga", 0.5, 0.0, 0.3756], ["Ga", 0.6667, 0.3333, 0.3756], ["Ga", 0.8333, 0.6667, 0.3756], ["Ga", 0.8333, 0.1667, 0.3756], ["N", 0.1667, 0.6667, 0.362], ["N", 0.3333, 1.0, 0.362], ["N", 0.1667, 0.1667, 0.362], ["N", 0.3333, 0.5, 0.362], ["N", 0.5, 0.8333, 0.362], ["N", 0.5, 0.3333, 0.362], ["N", 0.6667, 0.6667, 0.362], ["N", 0.8333, 1.0, 0.362], ["N", 0.6667, 0.1667, 0.362], ["N", 0.8333, 0.5, 0.362], ["N", 0.0, 0.8333, 0.362], ["N", 1.0, 0.3333, 0.362], ["H", 0.3333, 1.0, 0.3403], ["H", 0.1667, 0.1667, 0.3403], ["H", 0.3333, 0.5, 0.3403], ["H", 0.5, 0.8333, 0.3403], ["H", 0.6667, 0.6667, 0.3403], ["H", 0.6667, 0.1667, 0.3403], ["H", 0.8333, 0.5, 0.3403], ["H", 0.0, 0.8333, 0.3403], ["H", 1.0, 0.3333, 0.3403], ["Ga", 0.0039, 0.5024, 1.0], ["Ga", 0.17, 0.8374, 0.9988], ["Ga", 0.0022, 0.0046, 0.9992], ["Ga", 0.1653, 0.3345, 0.9966], ["Ga", 0.3352, 0.6652, 0.9999], ["Ga", 0.3364, 0.1668, 0.9986], ["Ga", 0.5069, 0.505, 0.0003], ["Ga", 0.6701, 0.8314, 0.0027], ["Ga", 0.5004, 0.9972, 0.0022], ["Ga", 0.67, 0.3318, 0.9988], ["Ga", 0.8384, 0.6692, 0.0023], ["Ga", 0.8302, 0.163, 0.0017], ["N", 0.1693, 0.6684, 0.0138], ["N", 0.336, 0.0018, 0.0137], ["N", 0.1717, 0.171, 0.0125], ["N", 0.3348, 0.4982, 0.0127], ["N", 0.5023, 0.8306, 0.0148], ["N", 0.5037, 0.3346, 0.0123], ["N", 0.6723, 0.6677, 0.0152], ["N", 0.8356, 0.0, 0.0147], ["N", 0.6658, 0.1656, 0.0142], ["N", 0.835, 0.4989, 0.0133], ["N", 0.0045, 0.8388, 0.0136], ["N", 0.9979, 0.3327, 0.013], ["Ga", 0.1672, 0.6673, 0.055], ["Ga", 0.333, 0.0002, 0.0551], ["Ga", 0.1678, 0.168, 0.0542], ["Ga", 0.3328, 0.4992, 0.0545], ["Ga", 0.4997, 0.8324, 0.0558], ["Ga", 0.5002, 0.3331, 0.0544], ["Ga", 0.6672, 0.6665, 0.0561], ["Ga", 0.8344, 0.0001, 0.0557], ["Ga", 0.6666, 0.1669, 0.0555], ["Ga", 0.8335, 0.4992, 0.055], ["Ga", 0.0014, 0.8351, 0.055], ["Ga", 0.0005, 0.3337, 0.0548], ["N", 0.0, 0.5, 0.0688], ["N", 0.1667, 0.8333, 0.0688], ["N", 0.0, 0.0, 0.0688], ["N", 0.1667, 0.3333, 0.0688], ["N", 0.3333, 0.6667, 0.0688], ["N", 0.3333, 0.1667, 0.0688], ["N", 0.5, 0.5, 0.0688], ["N", 0.6667, 0.8333, 0.0688], ["N", 0.5, 0.0, 0.0688], ["N", 0.6667, 0.3333, 0.0688], ["N", 0.8333, 0.6667, 0.0688], ["N", 0.8333, 0.1667, 0.0688], ["Ga", 0.0, 0.5, 0.1104], ["Ga", 0.1667, 0.8333, 0.1104], ["Ga", 0.0, 0.0, 0.1104], ["Ga", 0.1667, 0.3333, 0.1104], ["Ga", 0.3333, 0.6667, 0.1104], ["Ga", 0.3333, 0.1667, 0.1104], ["Ga", 0.5, 0.5, 0.1104], ["Ga", 0.6667, 0.8333, 0.1104], ["Ga", 0.5, 0.0, 0.1104], ["Ga", 0.6667, 0.3333, 0.1104], ["Ga", 0.8333, 0.6667, 0.1104], ["Ga", 0.8333, 0.1667, 0.1104], ["N", 0.1667, 0.6667, 0.124], ["N", 0.3333, 1.0, 0.124], ["N", 0.1667, 0.1667, 0.124], ["N", 0.3333, 0.5, 0.124], ["N", 0.5, 0.8333, 0.124], ["N", 0.5, 0.3333, 0.124], ["N", 0.6667, 0.6667, 0.124], ["N", 0.8333, 1.0, 0.124], ["N", 0.6667, 0.1667, 0.124], ["N", 0.8333, 0.5, 0.124], ["N", 0.0, 0.8333, 0.124], ["N", 1.0, 0.3333, 0.124], ["Ga", 0.1667, 0.6667, 0.1656], ["Ga", 0.3333, 1.0, 0.1656], ["Ga", 0.1667, 0.1667, 0.1656], ["Ga", 0.3333, 0.5, 0.1656], ["Ga", 0.5, 0.8333, 0.1656], ["Ga", 0.5, 0.3333, 0.1656], ["Ga", 0.6667, 0.6667, 0.1656], ["Ga", 0.8333, 1.0, 0.1656], ["Ga", 0.6667, 0.1667, 0.1656], ["Ga", 0.8333, 0.5, 0.1656], ["Ga", 0.0, 0.8333, 0.1656], ["Ga", 1.0, 0.3333, 0.1656], ["N", 0.0, 0.5, 0.1793], ["N", 0.1667, 0.8333, 0.1793], ["N", 0.0, 0.0, 0.1793], ["N", 0.1667, 0.3333, 0.1793], ["N", 0.3333, 0.6667, 0.1793], ["N", 0.3333, 0.1667, 0.1793], ["N", 0.5, 0.5, 0.1793], ["N", 0.6667, 0.8333, 0.1793], ["N", 0.5, 0.0, 0.1793], ["N", 0.6667, 0.3333, 0.1793], ["N", 0.8333, 0.6667, 0.1793], ["N", 0.8333, 0.1667, 0.1793], ["Ga", 0.0, 0.5, 0.2209], ["Ga", 0.1667, 0.8333, 0.2209], ["Ga", 0.0, 0.0, 0.2209], ["Ga", 0.1667, 0.3333, 0.2209], ["Ga", 0.3333, 0.6667, 0.2209], ["Ga", 0.3333, 0.1667, 0.2209], ["Ga", 0.5, 0.5, 0.2209], ["Ga", 0.6667, 0.8333, 0.2209], ["Ga", 0.5, 0.0, 0.2209], ["Ga", 0.6667, 0.3333, 0.2209], ["Ga", 0.8333, 0.6667, 0.2209], ["Ga", 0.8333, 0.1667, 0.2209], ["N", 0.1667, 0.6667, 0.2345], ["N", 0.3333, 1.0, 0.2345], ["N", 0.1667, 0.1667, 0.2345], ["N", 0.3333, 0.5, 0.2345], ["N", 0.5, 0.8333, 0.2345], ["N", 0.5, 0.3333, 0.2345], ["N", 0.6667, 0.6667, 0.2345], ["N", 0.8333, 1.0, 0.2345], ["N", 0.6667, 0.1667, 0.2345], ["N", 0.8333, 0.5, 0.2345], ["N", 0.0, 0.8333, 0.2345], ["N", 1.0, 0.3333, 0.2345], ["H", 0.3333, 1.0, 0.2562], ["H", 0.1667, 0.1667, 0.2562], ["H", 0.3333, 0.5, 0.2562], ["H", 0.5, 0.8333, 0.2562], ["H", 0.6667, 0.6667, 0.2562], ["H", 0.6667, 0.1667, 0.2562], ["H", 0.8333, 0.5, 0.2562], ["H", 0.0, 0.8333, 0.2562], ["H", 1.0, 0.3333, 0.2562], ["O", 0.1763, 0.7219, 0.7653], ["Y", 0.0702, 0.8379, 0.7589], ["O", 0.5503, 0.4359, 0.7472], ["N", 0.1909, 0.5086, 0.9048], ["O", 0.8031, 0.5603, 0.8683], ["Al", 0.0023, 0.6815, 0.9479], ["O", 0.9616, 0.8721, 0.8782], ["Al", 0.6483, 0.9582, 0.9492], ["N", 0.8741, 0.7505, 0.6817], ["O", 0.3651, 0.8437, 0.912], ["Al", 0.719, 0.1018, 0.7186], ["O", 0.6745, 0.0226, 0.9147], ["O", 0.336, 0.6722, 0.9605], ["N", 0.9998, 0.9996, 0.6381], ["Al", 0.4866, 0.1633, 0.6497], ["Al", 0.2031, 0.1076, 0.7186], ["Y", 0.2329, 0.7463, 0.8128], ["N", 0.1723, 0.8357, 0.9583], ["O", 0.268, 0.2589, 0.7406], ["Al", 0.0148, 0.3725, 0.8103], ["O", 0.5123, 0.2177, 0.8564], ["N", 0.1813, 0.0969, 0.8392], ["Y", 0.6613, 0.5552, 0.6576], ["Y", 0.8002, 0.9352, 0.8873], ["O", 0.9126, 0.0969, 0.8541], ["O", 0.1876, 0.3254, 0.6386], ["Al", 0.0636, 0.4414, 0.9354], ["Y", 0.7551, 0.0076, 0.8146], ["Al", 0.6983, 0.6846, 0.9462], ["O", 0.6779, 0.8602, 0.6338], ["Y", 0.1603, 0.6723, 0.6627], ["O", 0.006, 0.0358, 0.9606], ["Y", 0.4532, 0.5196, 0.7199], ["O", 0.0103, 0.3175, 0.7202], ["Al", 0.8752, 0.6186, 0.7044], ["O", 0.3424, 0.6668, 0.6366], ["O", 0.9284, 0.7505, 0.794], ["O", 0.6214, 0.3294, 0.6371], ["Y", 0.1954, 0.7015, 0.8847], ["O", 0.4664, 0.4906, 0.6333], ["O", 0.8248, 0.6813, 0.6289], ["O", 0.2173, 0.5075, 0.6821], ["O", 0.1893, 0.1631, 0.6856], ["O", 0.3668, 0.4026, 0.7912], ["O", 0.3268, 0.1528, 0.6356], ["O", 0.653, 0.8799, 0.8536], ["Y", 0.7125, 0.6246, 0.7735], ["Y", 0.3858, 0.2688, 0.828], ["Al", 0.1275, 0.9439, 0.8606], ["O", 0.7158, 0.4572, 0.7991], ["Y", 0.5273, 0.8506, 0.6679], ["O", 0.491, 0.1616, 0.688], ["Y", 0.0137, 0.1819, 0.7539], ["O", 0.5039, 0.0201, 0.6372], ["Al", 0.4008, 0.989, 0.7066], ["O", 0.5843, 0.2082, 0.9123], ["O", 0.5768, 0.9975, 0.7906], ["O", 0.8751, 0.6891, 0.7381], ["O", 0.1113, 0.785, 0.8466], ["O", 0.2733, 0.9989, 0.7266], ["O", 0.3603, 0.7805, 0.8523], ["O", 0.6615, 0.3029, 0.9596], ["Al", 0.2921, 0.5015, 0.7816], ["Al", 0.868, 0.7006, 0.8923], ["O", 0.837, 0.2509, 0.8059], ["O", 0.1144, 0.8105, 0.6358], ["Y", 0.1266, 0.5332, 0.7329], ["O", 0.0397, 0.1261, 0.9102], ["O", 0.6452, 0.7715, 0.797], ["O", 0.2505, 0.986, 0.8899], ["O", 0.797, 0.1218, 0.9622], ["Al", 0.9856, 0.1756, 0.9425], ["O", 0.0068, 0.4837, 0.638], ["Y", 0.6474, 0.2316, 0.7841], ["O", 0.8478, 0.6795, 0.9622], ["Y", 0.0529, 0.294, 0.8813], ["O", 0.4781, 0.4793, 0.8523], ["N", 0.9156, 0.2893, 0.9189], ["O", 0.6781, 0.8271, 0.9621], ["Y", 0.4963, 0.682, 0.838], ["N", 0.1399, 0.3448, 0.9571], ["O", 0.0352, 0.0036, 0.735], ["Al", 0.6604, 0.289, 0.7037], ["O", 0.5398, 0.957, 0.717], ["O", 0.5004, 0.6194, 0.6782], ["O", 0.4308, 0.1955, 0.7868], ["O", 0.7102, 0.463, 0.6961], ["O", 0.1081, 0.405, 0.7768], ["Y", 0.4704, 0.0272, 0.8816], ["O", 0.6712, 0.2241, 0.7376], ["Al", 0.8335, 0.9997, 0.6486], ["Y", 0.8236, 0.8667, 0.7157], ["Y", 0.1629, 0.0245, 0.9293], ["O", 0.006, 0.5291, 0.96], ["O", 0.3613, 0.6561, 0.8009], ["O", 0.0528, 0.5381, 0.8224], ["Y", 0.5873, 0.4175, 0.8808], ["O", 0.6273, 0.7172, 0.7368], ["O", 0.7925, 0.0331, 0.7423], ["O", 0.3335, 0.8482, 0.6829], ["Al", 0.176, 0.1577, 0.6496], ["O", 0.3407, 0.5826, 0.7472], ["O", 0.9995, 0.6843, 0.9112], ["Y", 0.5321, 0.82, 0.7631], ["O", 0.5418, 0.5451, 0.962], ["N", 0.7175, 0.702, 0.9086], ["O", 0.8671, 0.164, 0.6363], ["Al", 0.735, 0.212, 0.9298], ["O", 0.1119, 0.3267, 0.8336], ["O", 0.7635, 0.9762, 0.6836], ["O", 0.7652, 0.2249, 0.6893], ["O", 0.0144, 0.5848, 0.7004], ["O", 0.9691, 0.0886, 0.7965], ["O", 0.4471, 0.3594, 0.9185], ["Al", 0.3317, 0.8233, 0.9478], ["Y", 0.9819, 0.3284, 0.6717], ["Al", 0.3405, 0.5172, 0.6543], ["O", 0.3499, 0.1581, 0.9586], ["Al", 0.9647, 0.8185, 0.6483], ["O", 0.4984, 0.9598, 0.9629], ["Y", 0.8922, 0.5959, 0.8261], ["Al", 0.4049, 0.3083, 0.7655], ["Y", 0.3496, 0.4915, 0.9336], ["Al", 0.0539, 0.1416, 0.8293], ["Al", 0.5071, 0.2662, 0.9393]]}, "definitions": "The barrier for holes is the channel's valence edge less the insulator's, and that for electrons is the insulator's conduction edge less the channel's. By our own rule, the glass's valence edge passes over one filled level for every 20 anions, which in oxides usually puts it 0.2 to 0.7 eV under the highest, and with nitrogen can put it further. Its conduction edge passes over up to as many empty levels that are spread over fewer than ten atoms.", "run_times": ["r²SCAN and HSE06 on the channel's crystal (4 atoms): 11 s on 16 vCPUs (Intel Xeon).", "melt, quench and vibrations of the glass with PET-MAD, 6 runs (112 atoms): 2,210 to 2,856 s each on 4 vCPUs (AMD EPYC).", "r²SCAN relaxation of the glass in the DFT code, 6 runs (112 atoms): 178 to 834 s each on 16 vCPUs (AMD EPYC, Intel Xeon).", "levels of the glass in the DFT code, once with HSE06 and twice with dielectric-dependent PBE0, 6 runs (112 atoms): 197 to 397 s each on 16 vCPUs (AMD EPYC, Intel Xeon).", "melt and quench of the insulator on the channel with PET-MAD, 10 runs (293 atoms): 1,160 to 1,787 s each on 16 vCPUs (AMD EPYC, Intel Xeon).", "r²SCAN relaxation of the stack in the DFT code, 10 runs (383 atoms): 338 to 972 s each on 16 vCPUs (AMD EPYC, Intel Xeon)."]}